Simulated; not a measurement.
{"formula": "Na2HfSi2O7", "space_group": "P-1", "property": "point defect", "of": {"defect": "Hf vacancy"}, "method": {"name": "HSE06 supercell at one k-point, with the atoms held where r²SCAN left them after a search in PBEsol, and corrected for its size", "program": "VASP 6.6.1, with our DFT code for the band gap and the permittivities, and pydefect 0.10.1 for the correction", "known_error": "This sort of defect wasn't checked systematically, but donors' levels deeper than 0.1 eV were 0.3 eV from measured ones on average, and anion vacancies' 0.5 eV; it binds localised holes less deeply than our study in r²SCAN, by up to 2 eV in the widest gaps."}, "notes": ["Charges from +4 to −4 were calculated, in a supercell of 96 atoms whose images lie 10.6 Å apart. There, at one mean-value k-point, away from Γ, VASP relaxed 86 defect structures with PBEsol, and then, with r²SCAN, the best at each charge that the defect held. A relaxation stops, often at its first step in the second functional, once it is predicted to gain under 4 meV more in the first or 8 meV in the second, and that gain is counted. One that runs out of steps may have up to 50 meV left. The size correction (after Kumagai and Oba) uses a static permittivity of 8.0 to 12.0 by axis.", "VASP then ran HSE06 on seven of the defect's structures and on the perfect cell, with the atoms held. Those are the states that were stable in r²SCAN or might become so, and the hybrid hasn't tested any other charge. The valence-band top is the perfect cell's highest level, moved by r²SCAN's step from its k-point to the true top, and the gap of 6.5 eV is HSE06's by our DFT code. These values leave out spin–orbit coupling, which hardly changes the ground state's gap.", "The remaining notes are on the crystal's structure and ground state.", "The gap in r²SCAN is typically 20 to 30% too narrow, by our tests."], "caution": "Some of these results are doubtful; see the notes after them.", "values": {"stable_charges": null, "transition_levels": null}, "structure": {"cell": {"a": 5.43, "b": 6.558, "c": 8.839, "alpha": 70.98, "beta": 87.72, "gamma": 86.04}, "sites": [["Na", "2i", 0.2399, 0.3875, 0.1057], ["Na", "2i", 0.2604, 0.1539, 0.5072], ["Hf", "2i", 0.2783, 0.7925, 0.2725], ["Si", "2i", 0.1867, 0.5606, 0.6643], ["Si", "2i", 0.2737, 0.8516, 0.8549], ["O", "2i", 0.0363, 0.0092, 0.7863], ["O", "2i", 0.0978, 0.5062, 0.326], ["O", "2i", 0.2196, 0.6139, 0.8348], ["O", "2i", 0.2167, 0.7804, 0.5138], ["O", "2i", 0.3218, 0.7849, 0.0438], ["O", "2i", 0.3879, 0.3713, 0.6627], ["O", "2i", 0.4738, 0.0701, 0.2463]], "relaxed_in": "r²SCAN", "starting_structure": "a calculated one from the Materials Cloud three-dimensional crystals database, as copied in the data set Massive Atomic Diversity"}, "ground_state": {"method": "r²SCAN", "program": "our DFT code", "energy_above_hull_meV_per_atom": 0, "magnetic_order": "none"}, "notes_on_the_results": {"notes": ["Its levels in HSE06 aren't settled, since not every run finished soundly.", "Counting from the valence-band top, the study from r²SCAN's energies, in the same gap, has (+2/0) unsettled at 0.33 eV; (0/−1) at 1.62 eV; (−1/−3) unsettled at 1.67 eV; (−3/−4) at 3.83 eV. That study's energy at a charge of −3 isn't plain r²SCAN's, whose self-interaction tends to spread a carrier. The trapped hole's energy is taken from its orbital, as calculated in the same structure without that carrier.", "These further numbers aren't settled. By HSE06's own states, at +4, +2, 0, −2, −3 and −4, (+2/0) lies 0.36 eV above the valence-band top, (0/−2) lies 2.02 eV above the valence-band top, (−2/−3) lies 2.06 eV above the valence-band top and (−3/−4) lies 2.74 eV above the valence-band top."]}, "run_times": {"this_property": ["Our DFT code, r²SCAN single point (24 atoms, 45 k-points): 7 s on 16 vCPUs (AMD EPYC).", "Our DFT code, HSE06 single point (24 atoms, 18 k-points): 53 s on 16 vCPUs (AMD EPYC).", "Our DFT code, r²SCAN single point with band energies (24 atoms, 72 k-points, bands at 4 k-points): 9 s on 16 vCPUs (AMD EPYC).", "Our DFT code, r²SCAN DFPT Γ-point phonons, permittivity and Born charges with their ground state (24 atoms, 45 k-points, further k-points of its own for the field's response): 70 s on 16 vCPUs (AMD EPYC).", "pydefect, finite-size charge corrections, 90 runs: 1 to 5 s each on 4 vCPUs, summing to 3.6 min.", "Its runs, timed or not, include those on the perfect crystal, and the semilocal search for the defect's structures."]}}